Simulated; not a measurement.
{"subject": "A step of wet etching: the Sn–O bond of Sn(OH)–OSnOH, attacked in water by OH⁻, with 3 further water molecules", "context": "The cluster is a free molecule that stands for one site of SnO, with no lattice to hold it. A metal starts with at most four neighbours here, fewer than it has in many solids, and so may react far more easily than its film. Its levels include its uptake of water, which is taken to be fast, so they aren't like for like with a nonmetal's. It can take up only the case's own few waters, which it shares with any second metal, so it may still have too few. The etchant is met in TMAH, KOH and ammonia baths. Clusters and etchants are crossed systematically, so this needn't be a workable etch, and one step's rate isn't a film's etch rate.", "cluster_smiles": "[OH][Sn][O:2][Sn:1][OH]", "etchant_smiles": "[OH-:3]", "numbered_atoms": "1 is the centre, 2 leaves it, and 3 or an atom like it attacks. Protons on N, O, S and halogens are free to move, so the names are of the starting forms.", "total_charge": -1, "method": {"search": "A learned potential (OrbMol-v2), with a correction for the solvent that we fitted to DFT, searched at random for the complexes, intermediates and saddles, with protons passing directly or by way of the other molecules. It kept only paths on which the named etchant breaks the named bond, though a water may bind the centre too, and which leave the cluster's other bonds whole. So an attack by another of the molecules, on another bond or on a capping group may be faster. It also left out structures with a further bridge to a metal, which can be much lower. Most of that search ran on a quicker network that we taught to copy the potential, which then refined the lowest. A second search tried more of the waters on each metal, and other ways of sharing them and their protons, at the minima and saddles of the likelier paths, and a third did so again at those that then seemed to decide the barrier. DFT converged those that seemed clearly lower, and ωB97M-V chose among them. B3LYP-D4 binds each of a metal's ligands about 10 kJ/mol more weakly than ωB97M-V. That, and its liking for H₃O⁺, were then allowed for in choosing those forms, the paths and the side wells. All structures are closed shells, so no path by way of radicals, or of the solid's own electrons and holes, was searched.", "structures_and_vibrations": "B3LYP-D4 in PySCF, in a C-PCM continuum of water with SMD's radii (but at least 2 Å for metals), then converged the lowest candidates, followed each saddle downhill to both its ends by relaxations in short steps, and gave the vibrations, by differences of its forces. Its basis is def2-SVP on H to F, and def2-TZVP on heavier atoms without the main groups' f functions, with diffuse functions on N, chalcogens and halogens. Every structure, vibration and energy here is from DFT or beyond. ", "energies": "Final energies are single points by PySCF, in the def2-TZVPD basis with density fitting, in SMD's continuum of water at 25 °C, with SMD18's radii for Br and I and at least 2 Å for each metal. Elements past Kr have def2's scalar-relativistic core potentials, and there is no other relativity, no spin–orbit coupling and no counterpoise correction. The second continuum is C-PCM, with 1.2 times the van der Waals radii (1.32 Å for H, and at least 2.4 Å for metals) and no surface tensions. The values in a vacuum are on the same structures. There most ions with two or more negative charges don't bind their last electrons, which only the basis holds in. CCSD(T) is a composite estimate of its basis limit in a vacuum, with ωB97M-V's solvation energy added: Hartree–Fock in quadruple zeta, MP2's correlation extrapolated from triple and quadruple zeta (both by PySCF), and Psi4's DLPNO-CCSD(T) less its local MP2 in triple zeta, with its normal cut-offs, but for a tight one on pairs and looser ones on triples. The bases are jun-cc-pV(n+d)Z for H, B to F and Al to Cl, cc-pwCVnZ for the d block, and aug-cc-pwCVnZ less its highest diffuse shell for the heavier p block, with core potentials from Cu on. The d block's outer cores and the heavier p block's d shells are correlated, and other cores are frozen. On 14 small reactions of ours, the local approximation was 0.014 eV (0.6% of their mean size) from canonical CCSD(T) on average, and at most 0.04 eV (3%), and bound every complex a little too weakly.", "charges_and_bond_orders": "Charges, Wiberg's bond orders (both in intrinsic atomic orbitals) and frontier levels are ωB97M-V's in SMD. Atoms are numbered by their lines in that point's own structure, and angles are in degrees.", "free_energies": "A free energy adds to each method's energy the zero-point and thermal terms of a rigid rotor and harmonic oscillator, with Grimme's free-rotor entropy for soft modes, at 1 mol/L. Each state is the lowest arrangement that was found for it, with no symmetry number or entropy of conformers, so values are for one bond. Changes of conformer and of hydrogen bonds, the moves of protons away from an intermediate's centre or within the reactants' and products' complexes, and a metal's uptake of water are all taken to be fast.", "barriers_and_rates": "The barrier is the largest rise in free energy along the path, from the separate reactants, their complex, or any intermediate that is reached before that rise's top. B3LYP-D4, with estimated thermal terms, judges which minima off the path are so reached. But where such a minimum seemed deep enough to raise the barrier, and its way in lay within about 30 kJ/mol of that top, ωB97M-V at 25 °C settles it for all methods. Every method's barrier is along the path that is lowest by ωB97M-V, which needn't be its own lowest. Rates are Eyring's, with no tunnelling or recrossing. The continuum is that of pure water at 25 °C at every temperature, which is a rough stand-in for a hot or concentrated bath, and its own entropy is counted in the energy. Bringing molecules together costs a gas's entropy here, so a barrier from the separate reactants probably grows too fast with temperature, by roughly 15 kJ/mol in 100 K, and these rates give no reliable activation energy."}, "known_errors": "These calculations missed their check against measurements, in every method. On 31 measured rates of molecules in water, ωB97M-V's barriers are 13 kJ/mol (17%) off on average, which is over a hundredfold in rate. It orders 49 of 53 clearly different pairs of molecules' rates rightly, but its differences are about as far off as the measured ones are large. Against 19 etch rates of Si, Ge and their compounds, each taken as one site's barrier, it's 27 kJ/mol (30%) off, and orders only 16 of 21 clear pairs rightly, so it doesn't predict selectivities. Its 22 activation energies are 30 kJ/mol (51%) too low on average. No molecule tested an oxidation, fluoride's attack on Si, or any bond of Si or Ge but Si–O, and nothing tested HfO₂, ZrO₂, a low-k film or any III–V compound but AlN. For metals, ωB97M-V's barriers are 15 kJ/mol (29%) too low on average for eight exchanges on dissolved Al and Ga. Against nine etch rates of metals' oxides they are 44 (54%) too low, and order only 8 of 14 clear pairs rightly. Water's own path also runs in such a bath, so a barrier above water's doesn't mean that this etchant slows the step. In our own tests, three new searches in place of the one, with an earlier and less thorough way of following them up, moved 102 barriers by 4 kJ/mol (6%) on average, 13 of them by over 10, and by at most 26. Converging and vibrating the structures again in a triple-zeta basis on every atom moved 21 smaller cases' barriers by 1.2 kJ/mol (1.4%) on average, and by at most 4. The forces leave out the grid's response. Adding it, on a finer grid, moved 34 structures' free energies by 0.3 kJ/mol on average (0.4% of a typical barrier), and by at most 3.", "separate_reactants": {"about": "The zero of every level is the cluster alone at 1 mol/L, and the etchant together with its waters at 1 mol/L, each in the continuum. Its metal has taken up no more water there, so the other levels include any that it then binds.", "cluster": {"centre": "Sn4", "centre's_charge": 1.14, "centre's_neighbours": [{"atoms": "Sn4–O3", "group": "O(Sn), which leaves", "length_ang": 2.017, "bond_order": 0.79, "charge": -1.06, "hydrogen_bonds_accepted": 0}, {"atoms": "Sn4–O5", "group": "OH", "length_ang": 2.084, "bond_order": 0.65, "charge": -0.94, "hydrogen_bonds_accepted": 1, "angle_from_the_leaving_atom": 92}], "highest_filled_eV": -8.803, "lowest_empty_eV": 0.065}, "etchant_with_its_waters": {"molecules": "OH⁻ + 3 H₂O", "highest_filled_eV": -9.85}}, "mechanism": "hydrolysis, in which the metal's uptake of water isn't counted as a step of its own", "lowest_path_found": [{"point": "the reactants' complex", "molecules": "Sn₂H₅O₅⁻ + 2 H₂O", "free_energy_at_25_C_kJ_per_mol": {"ωB97M-V": -101.3, "PBE0-D3(BJ)": -92.3, "r²SCAN-D4": -108.2, "LC-ωPBE-D3(BJ)": -97.7, "ωB97M-V in C-PCM": -127.3}, "energy_without_thermal_terms_by_ωB97M-V_kJ_per_mol": -181.0, "centre": "Sn4", "centre's_charge": 1.02, "centre's_neighbours": [{"atoms": "Sn4–O3", "group": "OH(Sn), which leaves", "length_ang": 2.226, "bond_order": 0.43, "charge": -0.88, "hydrogen_bonds_accepted": 0}, {"atoms": "Sn4–O5", "group": "OH", "length_ang": 2.09, "bond_order": 0.63, "charge": -1.02, "hydrogen_bonds_accepted": 0, "angle_from_the_leaving_atom": 90}, {"atoms": "Sn4–O7", "group": "OH", "length_ang": 2.131, "bond_order": 0.56, "charge": -0.94, "hydrogen_bonds_accepted": 1, "angle_from_the_leaving_atom": 91}]}, {"point": "held point 1", "what": "No lower saddle was found for this part, in which Sn4–O3 breaks. In its place this is the structure relaxed with O3–Sn4 held apart, from which DFT falls to the bonded side when it's let go.", "force_left_on_that_bond_eV_per_ang": 0.01, "free_energy_at_25_C_kJ_per_mol": {"ωB97M-V": -70.6, "PBE0-D3(BJ)": -62.7, "r²SCAN-D4": -78.4, "LC-ωPBE-D3(BJ)": -68.6, "ωB97M-V in C-PCM": -89.5}, "energy_without_thermal_terms_by_ωB97M-V_kJ_per_mol": -142.3, "centre": "Sn4", "centre's_charge": 1.04, "centre's_neighbours": [{"atoms": "Sn4–O3", "group": "OH(Sn), which leaves", "length_ang": 3.65, "bond_order": 0.03, "charge": -1.0, "hydrogen_bonds_accepted": 0}, {"atoms": "Sn4–O5", "group": "OH", "length_ang": 2.126, "bond_order": 0.57, "charge": -0.94, "hydrogen_bonds_accepted": 1, "angle_from_the_leaving_atom": 156}, {"atoms": "Sn4–O7", "group": "OH₂", "length_ang": 2.337, "bond_order": 0.34, "charge": -0.77, "hydrogen_bonds_accepted": 0, "angle_from_the_leaving_atom": 70}, {"atoms": "Sn4–O9", "group": "OH", "length_ang": 2.071, "bond_order": 0.66, "charge": -1.03, "hydrogen_bonds_accepted": 0, "angle_from_the_leaving_atom": 87}]}, {"point": "the products' complex", "molecules": "SnH₃O₃⁻ + SnH₄O₃ + H₂O", "free_energy_at_25_C_kJ_per_mol": {"ωB97M-V": -81.6, "PBE0-D3(BJ)": -76.1, "r²SCAN-D4": -93.0, "LC-ωPBE-D3(BJ)": -79.0, "ωB97M-V in C-PCM": -107.4}, "energy_without_thermal_terms_by_ωB97M-V_kJ_per_mol": -161.3, "centre": "Sn4", "centre's_charge": 1.04, "centre's_neighbours": [{"atoms": "Sn4–O3", "group": "OH(Sn), which leaves", "length_ang": 5.097, "bond_order": 0, "charge": -0.95, "hydrogen_bonds_accepted": 1}, {"atoms": "Sn4–O5", "group": "OH", "length_ang": 2.081, "bond_order": 0.66, "charge": -1.02, "hydrogen_bonds_accepted": 0}, {"atoms": "Sn4–O6", "group": "OH₂", "length_ang": 2.344, "bond_order": 0.33, "charge": -0.78, "hydrogen_bonds_accepted": 0}, {"atoms": "Sn4–O7", "group": "OH", "length_ang": 2.109, "bond_order": 0.61, "charge": -0.97, "hydrogen_bonds_accepted": 1}]}], "barrier": {"at_25_C_kJ_per_mol": {"ωB97M-V": 30.7, "PBE0-D3(BJ)": 29.6, "r²SCAN-D4": 29.8, "LC-ωPBE-D3(BJ)": 29.2, "ωB97M-V in C-PCM": 37.8}, "range_over_the_methods_kJ_per_mol": 8.6, "that_range_as_percent_of_ωB97M-V's_barrier": 28, "by_ωB97M-V_it_runs": "from the reactants' complex to held point 1", "its_parts_by_ωB97M-V_kJ_per_mol": {"energy_in_a_vacuum": 60.6, "the_continuum": -21.9, "zero_point_energy": -6.3, "thermal_enthalpy": 0.5, "minus_T_times_entropy": -2.1}, "the_same_rise_by_the_structures'_B3LYP-D4_kJ_per_mol": 31.8}, "rates": [{"celsius": 25, "barrier_by_ωB97M-V_kJ_per_mol": 30.7, "log10_of_the_rate_per_second_with_1_mol_per_L_of_etchant": {"ωB97M-V": 7.4, "PBE0-D3(BJ)": 7.6, "r²SCAN-D4": 7.6, "LC-ωPBE-D3(BJ)": 7.7, "ωB97M-V in C-PCM": 6.2}}, {"celsius": 80, "barrier_by_ωB97M-V_kJ_per_mol": 30.5, "log10_of_the_rate_per_second_with_1_mol_per_L_of_etchant": {"ωB97M-V": 8.4, "PBE0-D3(BJ)": 8.5, "r²SCAN-D4": 8.5, "LC-ωPBE-D3(BJ)": 8.6, "ωB97M-V in C-PCM": 7.3}}], "net_reaction": {"about": "That bond's reaction with the neutral reagent, between separate molecules in the continuum with no explicit water, each at 1 mol/L but for water, which is pure. Against eight measured equilibria, ωB97M-V's net reactions are 28 kJ/mol (109%) too favourable for the four in which HF replaces a borate's OH, and 6 (47%) off on average for the rest.", "smiles": "O + [OH][Sn][O][Sn][OH] >> [OH][Sn][OH] + [OH][Sn][OH]", "free_energy_at_25_C_kJ_per_mol": {"ωB97M-V": -8.8, "PBE0-D3(BJ)": -6.0, "r²SCAN-D4": -8.3, "LC-ωPBE-D3(BJ)": -6.1, "CCSD(T)": -3.7, "ωB97M-V in C-PCM": 2.7}, "energy_without_thermal_terms_by_ωB97M-V_kJ_per_mol": 9.9}, "starts_in_the_search": 10888, "doubts": ["Some of these results are doubtful; see the notes after them."], "series": ["M(OH)–OMOH, in which what changes is the element M", "Sn(OH)–OSnOH with each etchant"], "structures_ang": {"the separate cluster": ["O 0.228 0.685 1.716", "Sn 0.809 2.214 0.467", "O 0.469 1.234 -1.282", "Sn 0.005 -0.604 -1.969", "O -0.589 -1.250 -0.079", "H -0.844 -2.186 -0.047", "H -0.078 -0.093 1.194"], "the reactants' complex": ["O -0.898 -1.668 0.096", "Sn 0.497 -1.634 1.708", "O 1.508 -0.053 0.567", "Sn 2.411 -0.242 -1.459", "O 1.213 -1.914 -1.836", "O -0.482 2.012 1.097", "O 0.909 1.023 -2.286", "O -0.701 -0.165 2.673", "O -1.500 0.676 -1.139", "H -1.548 -2.382 0.181", "H 0.398 -1.889 -1.291", "H 0.999 0.784 0.652", "H -0.936 1.656 0.298", "H 1.204 1.946 -2.329", "H -0.619 1.294 1.771", "H -0.454 -0.074 3.607", "H -1.361 -0.200 -0.695", "H -0.639 0.830 -1.616"], "held point 1": ["O -1.399 -0.077 -2.691", "Sn -2.399 -1.698 -1.744", "O -3.176 -0.313 -0.346", "Sn -0.375 1.834 0.586", "O 1.599 2.293 1.227", "O -0.676 -2.036 -0.500", "O -0.009 -0.352 1.326", "O 2.704 -0.063 1.753", "O 0.483 1.326 -1.229", "H -1.136 -0.313 -3.594", "H 1.586 2.853 2.019", "H -0.667 -2.947 -0.167", "H -2.731 -0.399 0.512", "H -0.269 -1.040 0.609", "H 2.418 0.877 1.554", "H 0.963 -0.455 1.478", "H 3.251 -0.327 0.998", "H -0.169 0.837 -1.791"], "the products' complex": ["O -1.882 0.105 -0.195", "Sn -1.399 -1.785 -1.034", "O 0.126 -0.836 -2.190", "Sn 0.466 1.711 2.213", "O -1.230 0.542 2.516", "O 1.560 -0.126 1.251", "O -0.116 2.236 0.255", "O -0.086 -2.011 0.645", "O 1.818 1.001 -1.240", "H -2.786 0.361 -0.433", "H -1.577 0.281 1.632", "H 0.378 -1.376 -2.955", "H 0.910 -0.889 1.035", "H -0.788 1.571 -0.029", "H 1.853 0.194 0.359", "H 0.354 -2.875 0.627", "H 1.157 1.594 -0.798", "H 1.241 0.302 -1.660"]}, "notes_on_the_results": {"doubts": ["The highest point of the climb is held point 1, and no saddle, so the barrier is only a rough one."]}, "run_times": ["search by a learned potential (OrbMol-v2) plus a model of solvation, 6 runs (11 to 18 atoms): 147 to 1,088 s each on 16 vCPUs (AMD EPYC, Intel Xeon).", "convergence of saddles, with the descents to their ends, by B3LYP-D4 in C-PCM water, in PySCF (18 atoms): 609 s on 8 vCPUs (Intel Xeon).", "relaxation of the lowest candidates by B3LYP-D4 in C-PCM water, in PySCF, 2 runs (18 atoms): 312 to 386 s each on 8 vCPUs (AMD EPYC, Intel Xeon).", "vibrations by B3LYP-D4 in C-PCM water, in PySCF, 3 runs (18 atoms): 300 to 490 s each on 16 vCPUs (AMD EPYC, Intel Xeon).", "def2-TZVPD single points in PySCF, in four functionals in SMD water, and in ωB97M-V also in C-PCM and a vacuum, 8 runs (3 to 18 atoms): 18 to 577 s each on 4 vCPUs (AMD EPYC).", "relaxed scan of a bond by B3LYP-D4 in C-PCM water, in PySCF (18 atoms): 1,585 s on 8 vCPUs (AMD EPYC).", "search by a learned potential (OrbMol-v2) plus a model of solvation, 3 runs (3 to 7 atoms): 10 to 157 s each on 4 vCPUs (AMD EPYC).", "relaxation of the lowest candidates by B3LYP-D4 in C-PCM water, in PySCF, 4 runs (3 to 11 atoms): 17 to 108 s each on 4 vCPUs (AMD EPYC, Intel Xeon).", "vibrations by B3LYP-D4 in C-PCM water, in PySCF, 4 runs (3 to 11 atoms): 7 to 125 s each on 4 vCPUs (AMD EPYC)."]}